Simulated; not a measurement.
{"formula": "Rb2KIrH6", "space_group": "Fm-3m", "property": "relaxed structure and formation energy", "method": {"name": "r²SCAN", "program": "dft", "known_error": "On compounds other than oxides and halides in our tests, it missed measured formation enthalpies by 0.06 eV per atom and volumes by 1.6% on average. Its competing phases and elements may have used any of our builds. Put on one zero, their energies agreed within 0.13 meV per atom in nine of ten, but about one magnetic run in fifty ended in another state."}, "notes": ["A learned potential took the relaxation's first steps, and DFT finished it. No distortion of lower symmetry was looked for, except any that an order of spins or orbitals brings, so the crystal may be unstable against one.", "The values with spin–orbit coupling rest on a further run, with no atom moved. All the others leave it out.", "The hull is built from a list of measured and predicted phases of these elements, in the same method. Most of those were relaxed by a learned potential and then loosely by DFT, which in a few left the potential's cell as it was.", "In our tests the cohesive energies of 22 transition metals missed by 0.4 eV per atom on average, and a compound carries its elements' errors in proportion.", "The formation energy leaves out zero-point energy, which matters with so much hydrogen.", "The formation energy is relative to bcc Rb, bcc K, fcc Ir and H₂ molecules.", "Our list of phases has no other structure of this formula, so none was compared.", "The gap in r²SCAN is typically 20 to 30% too narrow, by our tests.", "With spin–orbit coupling a gap in r²SCAN is usually too narrow, so it needn't be nearer the real one than the gap without."], "structure": {"cell": {"a": 8.547}, "sites": [["Rb", "8c", 0.25, 0.25, 0.25], ["K", "4a", 0, 0, 0], ["Ir", "4b", 0.5, 0.5, 0.5], ["H", "24e", 0.3036, 0, 0]], "relaxed_in": "r²SCAN", "before_relaxation": {"source": "a calculated one from the Alexandria database", "space_group": "Fm-3m", "cell": {"a": 8.559}, "sites": [["Rb", "8c", 0.25, 0.25, 0.25], ["K", "4a", 0, 0, 0], ["Ir", "4b", 0.5, 0.5, 0.5], ["H", "24e", 0.3022, 0, 0]]}}, "values": {"formation_energy_eV_per_atom": -0.455, "energy_above_hull_meV_per_atom": 0, "cohesive_energy_eV_per_atom": 2.8, "band_gap_eV": 3.43, "gap_is_direct": false, "least_direct_gap_eV": 3.44, "density_g_per_cm3": 4.34, "volume_Å3_per_atom": 15.61, "magnetic_order": "none", "formation_energy_with_spin_orbit_eV_per_atom": -0.454, "band_gap_with_spin_orbit_eV": 3.06, "least_direct_gap_with_spin_orbit_eV": 3.12, "dimensions_of_bonding": 3, "is_polar": false, "nearest_neighbours_Å": {"Ir–H": 1.68, "K–H": 2.59, "Rb–H": 3.06}, "neighbours": {"Rb": "12 H at 3.06 Å [distorted RbH₁₂ cuboctahedron]", "K": "6 H at 2.59 Å [KH₆ octahedron]", "Ir": "6 H at 1.68 Å [IrH₆ octahedron]", "H": "1 Ir at 1.68 Å, 1 K at 2.59 Å and 4 Rb at 3.06 Å"}, "shortest_distances_of_other_pairs_Å": {"Rb–K": 3.7, "Rb–Ir": 3.7}, "lowest_mixture_of_other_formulas": [{"formula": "Rb3IrH6", "space_group": "Fm-3m", "share_of_atoms": 0.667, "formation_energy_eV_per_atom": -0.444, "structure_is_from": "OQMD"}, {"formula": "K3IrH6", "space_group": "Fm-3m", "share_of_atoms": 0.333, "formation_energy_eV_per_atom": -0.468, "structure_is_from": "OQMD"}], "energy_above_that_mixture_meV_per_atom": -4}, "notes_on_the_results": {"notes": ["The relaxed crystal is itself among the listed phases, one from Alexandria.", "No moments survive from a start with parallel spins.", "The band gap is indirect, from Γ to X. The least direct gap lies at X."]}, "run_times": {"relaxation_and_ground_state": ["The learned potential PET-MAD, first guess at the structure, which DFT may not use (10 atoms): 16 s on 4 vCPUs (Intel Xeon).", "r²SCAN single point, 3 runs (10 atoms): from 2 s (4×4×4 k-mesh) to 3 s (6×6×6 k-mesh) on 4 vCPUs (AMD EPYC), summing to 8 s.", "r²SCAN relaxation (10 atoms, 4×4×4 k-mesh, 4 steps): 4 s on 4 vCPUs (AMD EPYC).", "r²SCAN single point with band energies, 2 runs (10 atoms, 4×4×4 k-mesh): 3 s (bands at 32 k-points) and 3 s (bands at 15 k-points) on 4 vCPUs (AMD EPYC).", "r²SCAN+SOC single point with band energies (10 atoms, 4×4×4 k-mesh, bands at 9 k-points): 4 s on 4 vCPUs (AMD EPYC).", "r²SCAN+SOC single point with band energies (10 atoms, 4×4×4 k-mesh, with a search for the band edges over many further k-points): 5 s on 16 vCPUs (AMD EPYC).", "Together these used 3.9 vCPU-minutes."]}}